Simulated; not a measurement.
{"material": "amorphous Ti₀.₆Ca₀.₄O₁.₆ on monolayer WSe₂", "family": "amorphous insulators on monolayer channels", "design": {"channel": "WSe2", "host": "Ti", "guest": "Ca", "share": 0.4, "nitrogen": 0}, "what": "one periodic stack of amorphous Ti₀.₆Ca₀.₄O₁.₆ and monolayer WSe₂, with two interfaces", "formula": "Ca20Ti30W12H8O84Se24", "method": "A stack is periodic, with one perfect trigonal prismatic sheet of 12 formula units between the two faces of a film of the insulator. The film was melted and quenched alone by the learned potential PET-MAD, with every mass set to 25 u, and four hydrogens on each face, which extra anions balance (two H₂O in an oxide). Restraints kept it within 21 Å, the anions apart, and each hydrogen on an anion near its face. That potential, with D3's dispersion, laid the sheet on the film and set the stack's height. Then r²SCAN+rVV10 relaxed its atoms for up to about eight steps at Γ, and r²SCAN at one other k-point lined up the sheet and the film's middle by the potentials at their atoms. The insulator's edges are medians over 6 cells of the glass alone, which PET-MAD quenched and r²SCAN relaxed. They are from PBE0 with 1/ε∞ of exact exchange, in one snapshot of PET-MAD's zero-point and 300 K vibrations. The sheet is cut from the 2H crystal, as r²SCAN+rVV10 relaxes that. Its edges are the free sheet's in HSE06, each moved as spin–orbit coupling moves r²SCAN's. The code is our DFT code, but for the crystal, the spin–orbit shifts and the glass's ε∞, which are VASP's.", "check_against_measurements": {"summary": "This method failed its check, against 20 barriers for holes by photoemission on MoS₂ and WS₂ of one or more layers. A change of insulator was 1.31 eV off (root mean square), where 0.5 was allowed and predicting no change gives 1.28. The values were 1.0 eV off, and the worst, one each of TiO₂ and ZnO, 2.5 eV. Three changes of channel on silica were 0.95 eV off, against 0.57. Six conduction edges by internal photoemission were from 0.4 eV too low to 1.4 eV too high. These figures are from before hydrogen was tethered to the anions in the melt. The channel's gap, which the barrier for electrons subtracts, is unchecked, as are the density, the permittivity and the bonds.", "properties": {}}, "caveats": ["The barriers rest on the dipoles of the film's faces, which the potential and the assumed amount of hydrogen set, and the standard errors leave that out. The potential feels no long-range field, and nothing keeps a film unpolarised. So a stack's barriers are for the film's middle, between faces whose own can differ by 2 eV. An insulator that is grown on a sheet may meet it quite differently, and its screening of the sheet's gap isn't included.", "A stack has a gap if r²SCAN gives it over 0.3 eV at its one k-point. The others are averaged in, and the mean is unsound if they are the majority.", "By our own rule, a cell is partly crystallised if its cations' strongest Bragg peak is over half a perfect crystal's. Glassy ones have 0.15 to 0.4 of it, and some lie between.", "The hybrid's gaps of these glasses can miss those of real films by about 2 eV either way. Silica's is 9.9 eV against a measured 8.9 (Afanas'ev and Stesmans, 2000).", "The quick quench leaves defects in some films, such as molecules of water, or silicon with under four anions."], "this_stack": {"electron_barrier_ev": 0.912, "hole_barrier_ev": 2.814, "r2scan_gap_at_one_k_point_ev": 1.887}, "mean_of_all_stacks": {"electron_barrier_ev": 1.178, "hole_barrier_ev": 2.547, "percent_with_a_gap": 100.0}, "partly_crystallised": false, "strongest_bragg_peak_of_the_cations": 0.179, "closest_pair_across_without_hydrogen": {"atoms": "Se–O", "angstrom": 2.91}, "hydrogens_on_no_anion": 0, "quench_ps": 14.4, "structure_from_learned_potential": {"lattice_angstrom": [[11.424, 0.0, 0.0], [-5.712, 9.894, 0.0], [0.0, 0.0, 25.404]], "sites_fractional": [["W", 0.163, 0.6513, 0.0644], ["Se", 0.8312, 0.3203, 0.9973], ["Se", 0.8306, 0.3194, 0.1287], ["W", 0.3306, 0.9863, 0.0633], ["Se", 0.9981, 0.6525, 0.9982], ["Se", 0.9963, 0.6531, 0.1292], ["W", 0.163, 0.1527, 0.0627], ["Se", 0.8305, 0.8201, 0.9983], ["Se", 0.8313, 0.8199, 0.1289], ["W", 0.3305, 0.4879, 0.0632], ["Se", 0.9969, 0.1529, 0.9974], ["Se", 0.9979, 0.1536, 0.1286], ["W", 0.4968, 0.8187, 0.0638], ["Se", 0.1641, 0.4872, 0.9977], ["Se", 0.1636, 0.4853, 0.1294], ["W", 0.4988, 0.3213, 0.0633], ["Se", 0.1647, 0.9864, 0.9975], ["Se", 0.1644, 0.9872, 0.1285], ["W", 0.6641, 0.653, 0.0635], ["Se", 0.3312, 0.3204, 0.9979], ["Se", 0.3298, 0.3207, 0.1274], ["W", 0.8317, 0.9869, 0.0636], ["Se", 0.4978, 0.6538, 0.9979], ["Se", 0.4974, 0.6529, 0.1291], ["W", 0.6655, 0.1539, 0.0627], ["Se", 0.3288, 0.8173, 0.9994], ["Se", 0.3306, 0.8202, 0.1293], ["W", 0.8307, 0.486, 0.0633], ["Se", 0.4973, 0.1543, 0.9985], ["Se", 0.4993, 0.1532, 0.1277], ["W", 0.9976, 0.82, 0.0633], ["Se", 0.6649, 0.487, 0.9976], ["Se", 0.6645, 0.4866, 0.129], ["W", 0.9975, 0.3201, 0.0631], ["Se", 0.664, 0.9848, 0.9987], ["Se", 0.6645, 0.9872, 0.1287], ["O", 0.0193, 0.7658, 0.78], ["O", 0.4088, 0.5073, 0.4675], ["O", 0.3397, 0.1729, 0.5762], ["O", 0.6235, 0.7357, 0.5986], ["Ca", 0.5464, 0.3585, 0.5735], ["O", 0.8822, 0.5849, 0.6997], ["O", 0.3561, 0.6719, 0.6407], ["Ti", 0.0548, 0.671, 0.7323], ["O", 0.5416, 0.2519, 0.6518], ["O", 0.7009, 0.5205, 0.6265], ["Ca", 0.7507, 0.9689, 0.5815], ["O", 0.6144, 0.2346, 0.2806], ["O", 0.9762, 0.9812, 0.5017], ["Ca", 0.6249, 0.644, 0.3132], ["O", 0.545, 0.9176, 0.8206], ["Ti", 0.5962, 0.1198, 0.6735], ["O", 0.5385, 0.7338, 0.3837], ["O", 0.942, 0.0559, 0.6341], ["O", 0.5936, 0.5287, 0.3954], ["O", 0.9873, 0.4132, 0.8588], ["Ca", 0.3218, 0.4205, 0.6675], ["O", 0.0442, 0.537, 0.7694], ["O", 0.1417, 0.0775, 0.3259], ["Ti", 0.036, 0.4014, 0.2992], ["O", 0.7003, 0.0333, 0.363], ["Ti", 0.1369, 0.6187, 0.5026], ["Ti", 0.7708, 0.4059, 0.3168], ["O", 0.8813, 0.7834, 0.6165], ["O", 0.0007, 0.8144, 0.8872], ["Ti", 0.4648, 0.5936, 0.7616], ["Ca", 0.6783, 0.9354, 0.7405], ["Ti", 0.3178, 0.1006, 0.6395], ["Ti", 0.3313, 0.8035, 0.6821], ["Ca", 0.4068, 0.3135, 0.4262], ["O", 0.0871, 0.273, 0.2833], ["Ca", 0.0572, 0.9619, 0.8207], ["O", 0.3804, 0.4821, 0.5783], ["O", 0.8395, 0.1624, 0.7668], ["Ti", 0.4459, 0.6875, 0.584], ["O", 0.4312, 0.8469, 0.4423], ["Ca", 0.2093, 0.0149, 0.5163], ["Ca", 0.7888, 0.6697, 0.7761], ["O", 0.0778, 0.1888, 0.8171], ["O", 0.5831, 0.6056, 0.807], ["O", 0.313, 0.6386, 0.5264], ["Ti", 0.8926, 0.1069, 0.823], ["O", 0.3376, 0.607, 0.8151], ["O", 0.8679, 0.5559, 0.3657], ["O", 0.0583, 0.0229, 0.7293], ["Ti", 0.2806, 0.4476, 0.5193], ["O", 0.9666, 0.3982, 0.6111], ["Ti", 0.8608, 0.8231, 0.4624], ["O", 0.3959, 0.2231, 0.3403], ["O", 0.391, 0.1948, 0.2266], ["Ti", 0.261, 0.0334, 0.3615], ["Ti", 0.973, 0.9372, 0.6629], ["Ca", 0.2854, 0.7512, 0.3685], ["O", 0.5794, 0.3262, 0.4822], ["Ca", 0.1201, 0.4156, 0.4113], ["Ca", 0.1404, 0.4134, 0.7978], ["Ca", 0.7943, 0.5103, 0.4542], ["Ca", 0.8, 0.3458, 0.7957], ["O", 0.6654, 0.4712, 0.2895], ["O", 0.7915, 0.8142, 0.7018], ["O", 0.2467, 0.3369, 0.3789], ["O", 0.1736, 0.5418, 0.3276], ["O", 0.9643, 0.7446, 0.4478], ["O", 0.3503, 0.4121, 0.762], ["Ca", 0.9028, 0.9853, 0.3174], ["O", 0.7623, 0.2945, 0.6944], ["Ca", 0.0406, 0.6507, 0.8561], ["O", 0.6636, 0.0755, 0.4572], ["O", 0.396, 0.975, 0.6509], ["Ti", 0.4902, 0.3105, 0.28], ["O", 0.6474, 0.4176, 0.7502], ["Ti", 0.5824, 0.091, 0.3235], ["O", 0.2638, 0.0737, 0.4276], ["O", 0.1404, 0.8366, 0.3584], ["Ca", 0.9221, 0.229, 0.6773], ["Ti", 0.2343, 0.2718, 0.3165], ["Ti", 0.7038, 0.6837, 0.6493], ["O", 0.8204, 0.3229, 0.4634], ["O", 0.5476, 0.056, 0.7357], ["O", 0.8397, 0.9361, 0.8107], ["O", 0.4527, 0.7575, 0.7332], ["O", 0.96, 0.5446, 0.5282], ["O", 0.4108, 0.9928, 0.3473], ["O", 0.514, 0.8676, 0.5591], ["O", 0.1529, 0.7106, 0.6639], ["O", 0.5449, 0.5873, 0.6935], ["O", 0.7969, 0.5243, 0.8412], ["O", 0.7156, 0.8445, 0.2745], ["O", 0.144, 0.619, 0.4347], ["Ti", 0.9121, 0.3536, 0.5484], ["Ti", 0.4024, 0.8798, 0.5109], ["O", 0.1998, 0.2613, 0.5014], ["O", 0.7184, 0.6545, 0.4838], ["O", 0.902, 0.1771, 0.5413], ["O", 0.2973, 0.214, 0.6852], ["O", 0.1435, 0.9664, 0.634], ["Ti", 0.6073, 0.904, 0.4186], ["O", 0.0983, 0.4216, 0.5071], ["O", 0.5828, 0.9908, 0.2661], ["Ca", 0.3836, 0.0316, 0.7901], ["O", 0.6895, 0.2575, 0.3708], ["O", 0.1259, 0.3066, 0.7148], ["Ti", 0.6295, 0.2026, 0.4963], ["O", 0.7889, 0.1263, 0.8788], ["O", 0.6927, 0.8494, 0.4632], ["O", 0.6942, 0.042, 0.654], ["O", 0.3955, 0.4033, 0.2804], ["Ti", 0.6104, 0.0634, 0.8655], ["O", 0.2684, 0.8139, 0.7482], ["O", 0.9533, 0.1791, 0.4321], ["O", 0.7143, 0.2678, 0.5583], ["O", 0.9371, 0.3235, 0.3581], ["O", 0.4761, 0.981, 0.9145], ["Ti", 0.8026, 0.2071, 0.4098], ["O", 0.2888, 0.1543, 0.7953], ["O", 0.5824, 0.1906, 0.8352], ["Ti", 0.7001, 0.4113, 0.6865], ["O", 0.4522, 0.0559, 0.5119], ["Ca", 0.4934, 0.3613, 0.8119], ["O", 0.9014, 0.4319, 0.2703], ["O", 0.2181, 0.807, 0.5223], ["Ti", 0.5741, 0.6363, 0.4381], ["Ti", 0.1871, 0.1946, 0.7457], ["O", 0.2781, 0.8187, 0.8488], ["Ti", 0.3708, 0.7743, 0.8034], ["Ti", 0.9596, 0.7429, 0.3714], ["O", 0.895, 0.7691, 0.3038], ["Ti", 0.0113, 0.1584, 0.4951], ["Ca", 0.9569, 0.6348, 0.6131], ["O", 0.863, 0.8429, 0.3903], ["H", 0.5829, 0.0251, 0.2315], ["H", 0.9202, 0.7383, 0.2728], ["H", 0.3349, 0.2173, 0.2053], ["H", 0.6602, 0.8849, 0.2671], ["H", 0.9554, 0.3558, 0.8893], ["H", 0.9472, 0.8133, 0.9166], ["H", 0.775, 0.5339, 0.8769], ["H", 0.3914, 0.9128, 0.8965]]}, "structure_after_r2scan": {"lattice_angstrom": [[11.424, 0.0, 0.0], [-5.712, 9.894, 0.0], [0.0, 0.0, 25.404]], "sites_fractional": [["W", 0.1525, 0.6431, 0.0729], ["Se", 0.8205, 0.311, 0.0061], ["Se", 0.8193, 0.3091, 0.1379], ["W", 0.3205, 0.9774, 0.072], ["Se", 0.9866, 0.6427, 0.0065], ["Se", 0.9859, 0.6437, 0.1384], ["W", 0.1523, 0.143, 0.0718], ["Se", 0.8195, 0.8098, 0.0066], ["Se", 0.8208, 0.8102, 0.1381], ["W", 0.3198, 0.4788, 0.0721], ["Se", 0.9863, 0.1435, 0.006], ["Se", 0.9868, 0.1434, 0.1381], ["W", 0.4865, 0.8101, 0.0721], ["Se", 0.1529, 0.4776, 0.0065], ["Se", 0.1524, 0.4765, 0.1385], ["W", 0.4871, 0.3104, 0.0726], ["Se", 0.1539, 0.9771, 0.0061], ["Se", 0.1532, 0.9766, 0.1377], ["W", 0.6529, 0.6434, 0.0726], ["Se", 0.3203, 0.3111, 0.0067], ["Se", 0.3188, 0.3118, 0.1367], ["W", 0.8211, 0.9771, 0.0723], ["Se", 0.4869, 0.6441, 0.0063], ["Se", 0.4866, 0.6442, 0.1383], ["W", 0.6536, 0.1436, 0.0714], ["Se", 0.3185, 0.8088, 0.007], ["Se", 0.3202, 0.8109, 0.1382], ["W", 0.8198, 0.4766, 0.0725], ["Se", 0.4865, 0.1452, 0.0064], ["Se", 0.4883, 0.1429, 0.1376], ["W", 0.9869, 0.8101, 0.0719], ["Se", 0.6532, 0.4768, 0.0068], ["Se", 0.6532, 0.4768, 0.1386], ["W", 0.9865, 0.3099, 0.0722], ["Se", 0.6545, 0.976, 0.0066], ["Se", 0.654, 0.9773, 0.1373], ["O", 0.0207, 0.7676, 0.7786], ["O", 0.4112, 0.5134, 0.4649], ["O", 0.3489, 0.1806, 0.5733], ["O", 0.6286, 0.7407, 0.5961], ["Ca", 0.5553, 0.362, 0.5706], ["O", 0.8846, 0.5879, 0.6981], ["O", 0.3627, 0.6805, 0.6389], ["Ti", 0.0578, 0.6746, 0.7307], ["O", 0.5465, 0.256, 0.6495], ["O", 0.705, 0.5245, 0.6244], ["Ca", 0.7541, 0.9751, 0.5803], ["O", 0.6142, 0.2338, 0.2755], ["O", 0.9804, 0.9828, 0.4973], ["Ca", 0.6048, 0.6299, 0.3077], ["O", 0.5458, 0.9214, 0.8198], ["Ti", 0.6, 0.1249, 0.6725], ["O", 0.5346, 0.7344, 0.38], ["O", 0.9445, 0.0599, 0.6321], ["O", 0.5921, 0.5297, 0.3917], ["O", 0.9865, 0.4111, 0.8561], ["Ca", 0.327, 0.4267, 0.6658], ["O", 0.0483, 0.5404, 0.7674], ["O", 0.1461, 0.0834, 0.3261], ["Ti", 0.0428, 0.406, 0.295], ["O", 0.7026, 0.0356, 0.3589], ["Ti", 0.1376, 0.6228, 0.4997], ["Ti", 0.7756, 0.4081, 0.312], ["O", 0.8871, 0.7864, 0.6148], ["O", 0.0042, 0.8162, 0.8859], ["Ti", 0.4676, 0.5982, 0.7604], ["Ca", 0.682, 0.9392, 0.7391], ["Ti", 0.3231, 0.1071, 0.6368], ["Ti", 0.3347, 0.8087, 0.6811], ["Ca", 0.4041, 0.3161, 0.426], ["O", 0.0995, 0.2827, 0.2777], ["Ca", 0.0598, 0.9631, 0.8186], ["O", 0.3827, 0.4871, 0.5763], ["O", 0.8433, 0.1657, 0.7652], ["Ti", 0.4509, 0.6936, 0.5819], ["O", 0.4337, 0.8485, 0.4404], ["Ca", 0.2108, 0.0163, 0.5176], ["Ca", 0.7906, 0.6722, 0.7735], ["O", 0.0813, 0.19, 0.8142], ["O", 0.586, 0.6091, 0.8055], ["O", 0.315, 0.6433, 0.5249], ["Ti", 0.8961, 0.1091, 0.8214], ["O", 0.3384, 0.6084, 0.8137], ["O", 0.8728, 0.5578, 0.3613], ["O", 0.0659, 0.0242, 0.7263], ["Ti", 0.2835, 0.4546, 0.5173], ["O", 0.9683, 0.3991, 0.6078], ["Ti", 0.8648, 0.8245, 0.4574], ["O", 0.4057, 0.2298, 0.3424], ["O", 0.3531, 0.1741, 0.2393], ["Ti", 0.2647, 0.0385, 0.3607], ["Ti", 0.979, 0.9422, 0.66], ["Ca", 0.2905, 0.7554, 0.3658], ["O", 0.5827, 0.3291, 0.4783], ["Ca", 0.1244, 0.4198, 0.4082], ["Ca", 0.1421, 0.4151, 0.7957], ["Ca", 0.796, 0.5126, 0.4499], ["Ca", 0.7977, 0.3439, 0.7942], ["O", 0.6667, 0.4705, 0.2873], ["O", 0.7985, 0.8209, 0.6991], ["O", 0.2501, 0.3418, 0.3748], ["O", 0.1771, 0.5472, 0.3246], ["O", 0.9667, 0.7447, 0.4436], ["O", 0.3532, 0.4161, 0.7601], ["Ca", 0.9049, 0.9767, 0.3112], ["O", 0.7667, 0.2989, 0.6931], ["Ca", 0.0404, 0.6513, 0.8537], ["O", 0.6657, 0.0788, 0.452], ["O", 0.3989, 0.9799, 0.6497], ["Ti", 0.4902, 0.3068, 0.2802], ["O", 0.6476, 0.4179, 0.7485], ["Ti", 0.5847, 0.092, 0.3197], ["O", 0.2634, 0.0752, 0.4269], ["O", 0.1468, 0.8417, 0.3564], ["Ca", 0.9257, 0.2335, 0.6758], ["Ti", 0.2401, 0.2758, 0.3125], ["Ti", 0.7088, 0.6885, 0.6473], ["O", 0.8235, 0.3252, 0.459], ["O", 0.5518, 0.062, 0.7349], ["O", 0.8426, 0.9385, 0.8075], ["O", 0.4562, 0.7616, 0.7324], ["O", 0.9596, 0.5462, 0.525], ["O", 0.417, 0.9981, 0.3468], ["O", 0.5195, 0.8721, 0.5562], ["O", 0.1555, 0.7156, 0.6627], ["O", 0.5518, 0.5939, 0.6925], ["O", 0.7972, 0.5258, 0.8386], ["O", 0.7093, 0.8374, 0.2735], ["O", 0.1476, 0.6235, 0.4317], ["Ti", 0.9156, 0.3568, 0.5445], ["Ti", 0.4046, 0.8819, 0.5084], ["O", 0.202, 0.268, 0.4979], ["O", 0.7207, 0.6579, 0.4791], ["O", 0.9065, 0.1798, 0.5372], ["O", 0.3015, 0.22, 0.682], ["O", 0.149, 0.9743, 0.6273], ["Ti", 0.6089, 0.9065, 0.4143], ["O", 0.1015, 0.4292, 0.5047], ["O", 0.5736, 0.9816, 0.2641], ["Ca", 0.3897, 0.0351, 0.7913], ["O", 0.6967, 0.2617, 0.3652], ["O", 0.1296, 0.309, 0.7125], ["Ti", 0.6331, 0.2054, 0.4921], ["O", 0.7921, 0.1231, 0.8779], ["O", 0.6985, 0.8544, 0.4573], ["O", 0.6973, 0.0464, 0.6528], ["O", 0.4083, 0.4133, 0.2806], ["Ti", 0.6136, 0.062, 0.8671], ["O", 0.2724, 0.8192, 0.7471], ["O", 0.9569, 0.1826, 0.4283], ["O", 0.718, 0.2708, 0.5544], ["O", 0.9439, 0.3249, 0.3536], ["O", 0.4852, 0.9802, 0.9191], ["Ti", 0.807, 0.2091, 0.4052], ["O", 0.2952, 0.1594, 0.7928], ["O", 0.5862, 0.1894, 0.8368], ["Ti", 0.7029, 0.4148, 0.6848], ["O", 0.4567, 0.0586, 0.5089], ["Ca", 0.4957, 0.3661, 0.8107], ["O", 0.9068, 0.434, 0.2658], ["O", 0.2202, 0.8104, 0.5205], ["Ti", 0.5759, 0.6401, 0.4337], ["Ti", 0.1914, 0.1976, 0.7437], ["O", 0.2779, 0.8198, 0.8475], ["Ti", 0.371, 0.7764, 0.8027], ["Ti", 0.9646, 0.745, 0.3668], ["O", 0.9118, 0.7775, 0.2976], ["Ti", 0.0144, 0.1591, 0.4911], ["Ca", 0.9599, 0.6358, 0.6109], ["O", 0.8665, 0.8416, 0.3851], ["H", 0.5741, 0.0114, 0.2286], ["H", 0.9429, 0.7498, 0.2674], ["H", 0.306, 0.188, 0.2106], ["H", 0.655, 0.8793, 0.2665], ["H", 0.9535, 0.3544, 0.8869], ["H", 0.9552, 0.8178, 0.9164], ["H", 0.7747, 0.5398, 0.8737], ["H", 0.3981, 0.9139, 0.9033]]}, "definitions": "The barrier for holes is the channel's valence edge less the insulator's, and that for electrons is the insulator's conduction edge less the channel's. By our own rule, the glass's valence edge passes over one filled level for every 20 anions, which in oxides usually puts it 0.2 to 0.7 eV under the highest, and with nitrogen can put it further. Its conduction edge passes over up to as many empty levels that are spread over fewer than ten atoms.", "run_times": ["r²SCAN and HSE06 on the channel in our DFT code, 2 runs (3 to 12 atoms): 24 to 45 s each on 16 vCPUs (AMD EPYC, Intel Xeon).", "melt, quench and vibrations of the glass with PET-MAD, 6 runs (104 atoms): 1,650 to 1,858 s each on 4 vCPUs (AMD EPYC).", "r²SCAN relaxation of the glass in our DFT code, 6 runs (104 atoms): 216 to 1,390 s each on 16 vCPUs (AMD EPYC, Intel Xeon).", "levels of the glass in our DFT code, once with HSE06 and twice with dielectric-dependent PBE0, 6 runs (104 atoms): 281 to 527 s each on 16 vCPUs (AMD EPYC, Intel Xeon).", "melt and quench of the film with PET-MAD, 16 runs (142 atoms): 1,912 to 2,545 s each on 4 vCPUs (AMD EPYC).", "relaxation of the sheet on the film with PET-MAD and D3, 16 runs (178 atoms): 501 to 804 s each on 4 vCPUs (AMD EPYC).", "r²SCAN+rVV10 relaxation of the stack in our DFT code, 16 runs (178 atoms): 92 to 715 s each on 16 vCPUs (AMD EPYC, Intel Xeon)."]}